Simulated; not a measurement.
{"formula": "ScZr2InC", "space_group": "P4/mmm", "property": "orbital make-up of the electronic states", "method": {"name": "r²SCAN, with Löwdin's projections of the states", "program": "our DFT code", "known_error": "In our tests on 61 crystals, our DFT code and VASP agreed within 0.05 eV on a centre and 1 point on a share nine times in ten, but another choice of orbitals often changes a share by 10 to 60% of itself, and typically moves a centre by 0.1 eV, or by 0.3 for an early metal's d and 0.7 for a metal's p."}, "notes": ["Our DFT code projects the states on free atoms' orbitals, made orthogonal by Löwdin's method, and our own script averages over energy, so counts and shares are approximate.", "A shell's centre is the mean energy of the middle 80% of its filled states, over all its element's atoms, and its marks are the means around their 10% and 90% points. Its count includes its share of the bonds, so a formally empty shell has one too.", "Energies are from the Fermi level, and states are counted down to −17 eV. A shell may have gaps between its marks, so its centre is a mean and needn't be a level. Weight in a distant band can pull a mark far out, and the centre too.", "Densities of states are of both spins, and are converged to about 5%, except beside narrow peaks and in dips. Those at the Fermi level are averaged over about 0.1 eV, so beside a steep edge they take in its tail.", "The rest of the states lies in shells that aren't named, such as most elements' outer s, or in no orbital, as between the atoms. Most metals' empty p shells aren't projected on, so their neighbours' counts and shares take in part of that weight.", "The d shell of Sc is wide enough to take in part of the neighbours' states, so its weight in the filled states and at the Fermi level can be too high.", "These states are calculated without spin–orbit coupling, which would split In 5p."], "values": {"filled_shells": {"Sc 3d": {"electrons_per_atom": 1.8, "centre_eV": -2.17, "lower_mark_eV": null, "upper_mark_eV": -0.4}, "Zr 4d": {"electrons_per_atom": 3.0, "centre_eV": -2.35, "lower_mark_eV": null, "upper_mark_eV": -0.4}, "In 5s": {"electrons_per_atom": 1.2, "centre_eV": -6.33, "lower_mark_eV": -7.0, "upper_mark_eV": -4.7}, "In 5p": {"electrons_per_atom": 2.6, "centre_eV": -2.22, "lower_mark_eV": -4.2, "upper_mark_eV": -1.5}, "C 2p": {"electrons_per_atom": 3.4, "centre_eV": -3.27, "lower_mark_eV": -4.6, "upper_mark_eV": -1.9}}, "states_at_the_fermi_level_per_eV_per_atom": 0.46, "mean_states_per_eV_per_atom_in_ranges_from_the_fermi_level": {"−1.5 to 0 eV": 0.34, "−0.3 to 0 eV": 0.46, "0 to 0.3 eV": 0.48, "0 to 1.5 eV": 0.86}, "shares_at_the_fermi_level_percent": {"Zr 4d": 70, "Sc 3d": 23, "C 2p": 2, "In 5p": 1, "the rest": 4}, "states_at_the_fermi_level_per_eV_per_atom_of_its_element": {"Sc 3d": 0.52, "Zr 4d": 0.8, "In 5s": 0.001, "In 5p": 0.02, "C 2p": 0.057}}, "structure": {"cell": {"a": 4.57, "c": 4.524}, "sites": [["Sc", "1a", 0, 0, 0], ["Zr", "2e", 0, 0.5, 0.5], ["In", "1c", 0.5, 0.5, 0], ["C", "1b", 0, 0, 0.5]], "relaxed_in": "r²SCAN", "starting_structure": "a calculated one from the Alexandria database"}, "ground_state": {"method": "r²SCAN", "program": "our DFT code", "energy_above_hull_meV_per_atom": 20, "magnetic_order": "none"}, "notes_on_the_results": {"notes": ["Part of Sc 3d lies far down, among the s bands, which pull its lower mark down to −6.3 eV, so that isn't given as a value.", "Part of Zr 4d lies far down, among the s bands, which pull its lower mark down to −6.4 eV, so that isn't given as a value.", "Within 1.5 eV of the Fermi level the density of states, per eV and atom and averaged over about 0.1 eV, is highest (1.85) at +1.15 eV. It stays above half of that from +0.88 to +1.38 eV. Within 1.5 eV of the Fermi level it is lowest (0.14) at −1.20 eV."]}, "run_times": {"this_property": ["Our DFT code, r²SCAN single point with density of states (5 atoms, 8×8×8 k-mesh, 15×15×15 k-mesh for the density of states): 24 s on 4 vCPUs (AMD EPYC)."]}}